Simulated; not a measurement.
{"formula": "Pd5Ag", "space_group": "Pmmn", "property": "relaxed structure and formation energy", "method": {"name": "r²SCAN", "program": "our DFT code", "known_error": "On alloys and other crystals with few anions or none in our tests, it missed measured formation enthalpies by 0.05 eV per atom and volumes by 1.5% on average. Its competing phases and elements may have used any of our builds. Put on one zero, their energies agreed within 0.13 meV per atom in nine of ten, but about one magnetic run in fifty ended in another state."}, "notes": ["A learned potential took the relaxation's first steps, and DFT finished it. No distortion of lower symmetry was looked for, except any that an order of spins or orbitals brings, so the crystal may be unstable against one.", "The hull is built from a list of measured and predicted phases of these elements, in the same method. Most of those were relaxed by a learned potential and then loosely by DFT, which in a few left the potential's cell as it was.", "In our tests the cohesive energies of 22 transition metals missed by 0.4 eV per atom on average, and a compound carries its elements' errors in proportion.", "The states at the Fermi level are averaged over about 0.1 eV.", "A label such as Pd1 counts that element's sites, in the structure's order.", "The formation energy is relative to fcc Pd (ferromagnetic in r²SCAN, unlike the real metal; the moments lower that metal by about 10 meV per Pd atom) and fcc Ag."], "caution": "Some of these results are doubtful; see the notes after them.", "values": {"formation_energy_eV_per_atom": -0.008, "energy_above_hull_meV_per_atom": 17, "cohesive_energy_eV_per_atom": 3.9, "band_gap_eV": 0.0, "states_at_fermi_level_per_eV_per_atom": 1.13, "unenhanced_sommerfeld_coefficient_mJ_per_K2_per_mol_of_atoms": 2.66, "density_g_per_cm3": 11.57, "volume_Å3_per_atom": 15.3, "magnetic_order": "ferromagnetic", "kind_of_order_is_decided_in_this_method": true, "net_moment_μB_per_formula_unit": 1.48, "dimensions_of_bonding": 3, "is_polar": false, "nearest_neighbours_Å": {"Pd–Pd": 2.76, "Pd–Ag": 2.79}, "neighbours": {"Pd1": "10 Pd (4 at 2.78 and 6 at 2.79 Å) and 2 Ag at 2.79 Å [cuboctahedron]", "Pd2": "9 Pd at 2.76 to 2.81 Å and 3 Ag at 2.79 Å [cuboctahedron]", "Pd3": "10 Pd at 2.76 to 2.81 Å and 2 Ag at 2.80 Å [cuboctahedron]", "Ag": "12 Pd (8 at 2.79 and 4 at 2.80 Å) [cuboctahedron]"}, "shortest_distances_of_other_pairs_Å": {"Ag–Ag": 3.93}, "lowest_mixture_of_other_formulas": [{"formula": "Pd", "share_of_atoms": 0.667}, {"formula": "PdAg", "space_group": "R-3m", "share_of_atoms": 0.333, "formation_energy_eV_per_atom": -0.076, "structure_is_from": "the Materials Project"}], "energy_above_that_mixture_meV_per_atom": 17}, "structure": {"origin_choice": 2, "cell": {"a": 3.932, "b": 8.383, "c": 5.572}, "sites": [["Pd", "2a", 0.25, 0.25, 0.1224], ["Pd", "4e", 0.25, 0.5824, 0.6288], ["Pd", "4e", 0.25, 0.5832, 0.1238], ["Ag", "2a", 0.25, 0.25, 0.6223]], "relaxed_in": "r²SCAN", "before_relaxation": {"source": "a calculated one from the Alexandria database", "space_group": "Pmmn", "origin_choice": 2, "cell": {"a": 3.977, "b": 8.482, "c": 5.613}, "sites": [["Pd", "2a", 0.25, 0.25, 0.125], ["Pd", "4e", 0.25, 0.582, 0.6279], ["Pd", "4e", 0.25, 0.5826, 0.1229], ["Ag", "2a", 0.25, 0.25, 0.6246]]}}, "repeats": [{"of": "relaxation and ground state", "report": ["VASP relaxed Pd₅Ag again in r²SCAN, from our DFT code's structure but with its own starting spins, with VASP's own PAW files and energies of the elements. Our DFT code's values are in brackets.", "It has space group Pmmn, with a = 3.929 Å (3.932 Å), b = 8.395 Å (8.383 Å), c = 5.577 Å (5.572 Å), and no atom shifted by more than 0.002 Å within the cell.", "Formation energy: −0.008 eV per atom (−0.008).", "Volume: 15.33 Å³ per atom (15.30).", "Gap: 0.00 eV (0.00).", "Net moment: 1.45 μB per formula unit (1.48).", "Largest site moment: 0.33 μB (0.34).", "Magnetism: ferromagnetic, with a net moment of 1.45 μB per formula unit (μ₀M = 0.184 T). The moments within atomic spheres, whose radii are about 0.4 of each atom's shortest bond and so grow with it, are Pd1 0.33, Pd2 0.30, Pd3 0.30 μB. DFT often gives a metal weak moments that the real one lacks, so these may not be real.", "This is the lowest state found from 33 collinear starts. On the structure relaxed from parallel spins, rougher runs with fewer k-points give the states these energies in meV per Pd: parallel, 0; no moments, +7.5. With each relaxed and with the full k-points, the best other state lies 4.0 meV per Pd higher."], "run_times": {"this_calculation": ["The learned potential PET-OMat, finite-difference Hessian to precondition DFT's relaxation, 3 runs (12 atoms): 10 to 13 s each on 4 vCPUs, summing to 36 s."]}}], "notes_on_the_results": {"notes": ["Another structure of this formula, one from Alexandria in space group P4/mmm, lies 8 meV per atom below the crystal. That structure has a formation energy of −0.017 eV per atom and 15.3 Å³ per atom, and is listed with 6 atoms in its primitive cell. On its own mesh of k-points, that structure's gap is zero in r²SCAN.", "DFT often gives a metal weak moments that the real one lacks, so this one's may not be real."]}, "run_times": {"relaxation_and_ground_state": ["The learned potential PET-MAD, first guess at the structure, which DFT may not use (12 atoms): 13 s on 4 vCPUs (AMD EPYC).", "Our DFT code, r²SCAN single point, 7 runs (12 atoms): from 19 s (180 k-points, light settings) to 48 s (180 k-points, spin-polarised, light settings) on 4 vCPUs (Intel Xeon), summing to 4.6 min.", "Our DFT code, r²SCAN single point, 6 runs: from 13 s (12 atoms, 500 k-points) to 34 s (24 atoms, 108 k-points, spin-polarised, light settings) on 16 vCPUs (Intel Xeon), summing to 2.4 min.", "Our DFT code, r²SCAN relaxation, 2 runs (12 atoms, 4 steps): 11 s (500 k-points) and 24 s (210 k-points, spin-polarised) on 16 vCPUs.", "Our DFT code, r²SCAN single point, 4 runs (12 atoms, 180 k-points, spin-polarised, light settings): 7.2 to 8.9 min each on 4 vCPUs (Intel Xeon), summing to 33 min.", "Our DFT code, r²SCAN single point, 22 runs (24 atoms, spin-polarised, light settings): from 52 s to 4.0 min (both of those: 108 k-points) on 16 vCPUs, summing to 44 min.", "Our DFT code, r²SCAN single point with band energies (12 atoms, 500 k-points, bands at 230 k-points, spin-polarised): 48 s on 16 vCPUs (Intel Xeon).", "Together these used 15 vCPU-hours."]}}